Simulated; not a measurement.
{"formula": "KS2F9", "space_group": "P-1", "property": "one free layer's structure and bands, and the energy to peel it off the crystal", "method": {"name": "r²SCAN+rVV10, with HSE06 for the gap that is marked so", "program": "dft", "known_error": "In our tests its exfoliation energies lay within the wide scatter of measurements for three crystals and 35% under the one measurement for a fourth, the gaps of 11 monolayers were on average a fifth narrower than tunnelling spectra give on a substrate (which itself narrows them), and the ionisation energies of three dichalcogenides were within 0.15 eV of the usual values on a substrate, so that with the narrow gaps their affinities came out 0.4 to 0.6 eV too large, while wide-gap BN's ionisation energy was 1.5 eV too small. Those tests were all without HSE06."}, "notes": ["Here k is in the reciprocal vectors of the layer's cell.", "The layer's values leave out spin–orbit coupling.", "The shortest contact between the crystal's layers is S–F.", "The layer was relaxed with about 14 Å of vacuum between its images, keeping its symmetry, and wasn't tested for distortions or unstable vibrations. Its cell is converged to about 0.3% by its stress, with any steps made between relaxations in fixed cells.", "The space group and the ground state are the bulk crystal's, as are the sizes of the errors in the later notes, though their warnings about the method hold for the layer too.", "The remaining notes are on the crystal's structure and ground state.", "The gap of a halide in r²SCAN+rVV10 is typically 25 to 35% too narrow, by our tests."], "caution": "Some of these results are doubtful; see the notes after them.", "structure": {"free_layer": {"layer_group_in_its_standard_setting": "p-1", "cell": {"a": 4.538, "b": 8.349, "gamma": 99.16}, "columns": ["element", "x", "y", "height_Å"], "atoms": [["K", 0.8253, 0.7098, -0.188], ["K", 0.1747, 0.2902, 0.188], ["S", 0.1644, 0.5239, -2.838], ["S", 0.4379, 0.0414, -2.499], ["S", 0.5621, 0.9586, 2.499], ["S", 0.8356, 0.4761, 2.838], ["F", 0.0142, 0.4648, -4.244], ["F", 0.6875, 0.0928, -3.654], ["F", 0.0419, 0.7057, -2.996], ["F", 0.2312, 0.3212, -2.513], ["F", 0.5774, 0.8851, -2.225], ["F", 0.8552, 0.4644, -2.1], ["F", 0.6362, 0.1571, -1.507], ["F", 0.2085, 0.9878, -1.097], ["F", 0.2883, 0.5839, -0.964], ["F", 0.7117, 0.4161, 0.964], ["F", 0.7915, 0.0122, 1.097], ["F", 0.3638, 0.8429, 1.507], ["F", 0.1448, 0.5356, 2.1], ["F", 0.4226, 0.1149, 2.225], ["F", 0.7688, 0.6788, 2.513], ["F", 0.9581, 0.2943, 2.996], ["F", 0.3125, 0.9072, 3.654], ["F", 0.9858, 0.5352, 4.244]], "relaxed_in": "r²SCAN+rVV10"}, "bulk_crystal": {"cell": {"a": 4.531, "b": 8.598, "c": 9.248, "alpha": 107.42, "beta": 90.85, "gamma": 98.88}, "sites": [["K", "2i", 0.1774, 0.2942, 0.0276], ["S", "2i", 0.1008, 0.4039, 0.6897], ["S", "2i", 0.4045, 0.9508, 0.7163], ["F", "2i", 0.1036, 0.724, 0.4584], ["F", "2i", 0.0729, 0.4398, 0.3257], ["F", "2i", 0.1654, 0.6331, 0.2073], ["F", "2i", 0.1445, 0.9397, 0.8546], ["F", "2i", 0.2792, 0.5442, 0.8846], ["F", "2i", 0.2282, 0.2322, 0.7282], ["F", "2i", 0.3151, 0.0378, 0.3908], ["F", "2i", 0.3945, 0.919, 0.1473], ["F", "2i", 0.4947, 0.7897, 0.7367]], "relaxed_in": "r²SCAN+rVV10", "starting_structure": "a guess, made by putting other elements into another crystal's structure, and relaxing or resizing it with learned potentials"}}, "values": {"exfoliation_energy_meV_per_Å2": 12.0, "exfoliation_energy_meV_per_atom": 19, "exfoliation_energy_without_relaxing_the_layer_meV_per_Å2": 14.6, "layer_band_gap_eV": 4.15, "layer_gap_is_direct": null, "layer_least_direct_gap_eV": 4.19, "layer_least_direct_gap_at": "k = (0.5, 0)", "layer_band_gap_hse06_eV": 5.44, "layer_ionisation_energy_eV": 7.94, "layer_electron_affinity_eV": 3.79, "layer_magnetic_order": "none", "layer_thickness_between_outermost_nuclei_Å": 8.49, "layer_strain_when_freed_percent": {"least": -3.0, "greatest": 0.2}, "layer_spacing_in_the_crystal_Å": 8.81, "shortest_contact_between_layers_Å": 2.77}, "ground_state": {"method": "r²SCAN+rVV10", "program": "dft", "energy_above_hull_meV_per_atom": 41, "magnetic_order": "none"}, "notes_on_the_results": {"notes": ["The layer's gap comes out indirect, with its valence top at k = (0.5, −0.5) and its conduction bottom at Γ, but by under 0.1 eV, too little for the method to settle.", "In HSE06, by the DFT code, at the same positions and without spin–orbit coupling, the layer's gap is 5.44 eV, direct or nearly so. The crystal's gap in HSE06 is 5.57 eV."]}, "run_times": {"this_property": ["r²SCAN+rVV10 single point, 12 runs (24 atoms): from 6 s (45 k-points) to 18 s (15 k-points, cell with vacuum) on 16 vCPUs (Intel Xeon), summing to 1.9 min.", "r²SCAN+rVV10 relaxation in a fixed cell, 6 runs (24 atoms, 15 k-points, cell with vacuum): from 16 s (12 steps) to 27 s (9 steps) on 16 vCPUs, summing to 1.9 min.", "r²SCAN+rVV10 single point with band energies, 2 runs (24 atoms, 15 k-points, cell with vacuum): 18 s (bands at 42 k-points) and 31 s (bands at 57 k-points) on 16 vCPUs (Intel Xeon).", "HSE06 single point with band energies (24 atoms, 12 k-points, bands at 1 k-point, cell with vacuum): 28 s on 32 vCPUs (Intel Xeon).", "HSE06 single point with band energies (24 atoms, 16 k-points, bands at 3 k-points): 27 s on 16 vCPUs (Intel Xeon).", "Together these used 97 vCPU-minutes."]}}